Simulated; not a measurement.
{"formula": "Tl3VS4", "space_group": "I-43m", "property": "each d shell's own U and V, and the gap and moments with them", "method": {"name": "linear response for U and V in r²SCAN, starting from the crystal as relaxed in r²SCAN+rVV10", "program": "dft", "settings": {"element": "V"}, "run_in": "r²SCAN+U+V", "as_run": ["The DFT code calculated U and V by linear response in r²SCAN, without spin and with no atom moved, and repeated that until they were self-consistent."], "by_quantity": ["band gap: r²SCAN with its own U and V"], "in_general": "U, the repulsion within a d shell, and V, that with the ligands' p shells, come from their occupations' response to shifted levels, self-consistently in r²SCAN, on the ground state's structure and magnetic order. A U belongs to its functional and orbitals, here the 2+ ions'. Gaps missed measured ones by 0.4 eV on average in chlorides, bromides and chalcogenides, and 1 in oxides. MnF₂'s is over 3 eV too narrow. The DFT code calculates the states, their responses and each U and V. Our own scripts take means, gaps and orbitals' shares from its outputs, and the middle of any V that it gives only as a range.", "caveats": ["U and V are calculated, but the orbitals on which they act were chosen here partly for giving gaps nearer to some measured ones, perhaps including this crystal's."]}, "notes": ["The DFT code calculated U and V by linear response in r²SCAN, without spin and with no atom moved, and repeated that until they were self-consistent."], "values": {"mean_U_by_linear_response_in_r²SCAN_in_eV": 5.93, "mean_V_to_the_ligands_by_linear_response_in_r²SCAN_in_eV": 0.63, "band_gap_by_r²SCAN+U+V_in_eV": 2.57, "band_gap_by_r²SCAN+U_with_its_own_U_and_no_V_in_eV": 2.26, "largest_moment_of_an_atom_by_r²SCAN+U+V_in_μB": 0}, "structure": {"cell": {"a": 7.503}, "sites": [["Tl", "6b", 0, 0.5, 0.5], ["V", "2a", 0, 0, 0], ["S", "8c", 0.1657, 0.1657, 0.1657]], "relaxed_in": "r²SCAN+rVV10", "starting_structure": "a measured one from the Crystallography Open Database"}, "notes_on_the_results": {"notes": ["U: V 5.93 eV. V: V–S 0.63 eV at 2.15 Å.", "Raising the d levels of one V atom drives electrons out of its shell at 0.799 per eV with the potential held, and at 0.148 once the other electrons have responded. U is roughly the difference of those two rates' reciprocals.", "Occupations of the natural d orbitals, out of 1: V, 3.35 electrons, 0.40 × 3, 0.23 × 2 of each spin.", "Band gap: U and V give 2.57 eV, the same U alone gives 2.26 eV, and plain r²SCAN gives 2.09 eV.", "Within 0.3 eV of the k-mesh's band edges, the valence band is 76% S p, 8% V d and 16% other orbitals, and the conduction band 44% V d, 14% S p and 43% other orbitals. Here d is counted on the 2+ ions' orbitals, and the other orbitals are all the rest, such as s bands and the other cations' empty shells."]}, "run_times": {"this_calculation": ["r²SCAN+U+V self-consistent Hubbard parameters by DFPT with ground states and bands (8 atoms, 2×2×2 k-mesh, 2×2×2 q-mesh): 84 s on 4 vCPUs (AMD EPYC)."]}}